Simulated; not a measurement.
{"formula": "Ti3AgC", "space_group": "Pm-3m", "property": "plasma frequency and Fermi velocity", "method": {"name": "r²SCAN", "program": "The DFT code and BoltzTraP2 26.3.1", "known_error": "In our tests on 28 metals, its plasma frequencies missed the measured ones by 13% in the median and were mostly too high, most of all in the magnets Fe and FeSn, at 1.7 and 2.6 times the measured."}, "notes": ["BoltzTraP2 interpolated the bands from 110 irreducible k-points. The sums over the Fermi surface are at 300 K, without spin–orbit coupling. The plasma frequency is Drude's, unscreened. All electrons are taken to have one mean free path λ, which isn't calculated. Correlations that make electrons heavier are left out."], "structure": {"cell": {"a": 4.186}, "sites": [["Ti", "3c", 0, 0.5, 0.5], ["Ag", "1a", 0, 0, 0], ["C", "1b", 0.5, 0.5, 0.5]], "relaxed_in": "r²SCAN", "starting_structure": "a calculated one from the Alexandria database"}, "values": {"plasma_frequency_eV": 2.77, "rms_fermi_velocity_1e5_m_per_s": 3.07, "resistivity_times_mean_free_path_1e-16_ohm_m2": 21.1}, "ground_state": {"method": "r²SCAN", "program": "dft", "energy_above_hull_meV_per_atom": 35, "magnetic_order": "none"}, "notes_on_the_results": {"notes": ["On their own k-mesh, these sums have 0.46 states per eV and atom at the Fermi level."]}, "run_times": {"this_property": ["r²SCAN single point with band energies, 3 runs (5 atoms, 686 k-points): from 7 s (bands at 56 k-points) to 16 s (bands at 320 k-points) on 4 vCPUs (AMD EPYC), summing to 32 s.", "BoltzTraP2, band interpolation and Boltzmann transport, 2 runs (5 atoms, 5 bands): 3 s (56 irreducible k-points) and 3 s (110 irreducible k-points) on 4 vCPUs (Intel Xeon).", "Together these used 2.5 vCPU-minutes."]}}